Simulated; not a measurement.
{"formula": "Sc5Co2PdIn2", "space_group": "P4/mbm", "property": "a calculation that gave no result", "of": {"calculation": "the spins' linear response", "settings": {"transition": "Néel", "functional": "r2SCAN"}}, "method": {"name": "the spins' linear response, for the crystal as relaxed in r²SCAN", "program": "dft"}, "notes": ["The remaining notes are on the crystal's structure and ground state.", "r²SCAN puts the magnetic metals Cr, Fe and Co too low in energy beside many of their compounds, so one that has been made can seem unstable, most of all where that element is among its competing phases.", "r²SCAN can give a metal moments that are too large, or that the real one lacks, and can choose the wrong order."], "caution": "The crystal's structure or ground state is in some doubt; see the notes after the results.", "structure": {"cell": {"a": 10.863, "c": 3.247}, "sites": [["Sc", "2c", 0, 0.5, 0.5], ["Sc", "8j", 0.071, 0.2027, 0.5], ["Co", "4g", 0.3676, 0.8676, 0], ["Pd", "2a", 0, 0, 0], ["In", "4g", 0.1738, 0.6738, 0]], "relaxed_in": "r²SCAN", "starting_structure": "a calculated one from the Alexandria database"}, "ground_state": {"method": "r²SCAN", "program": "dft", "energy_above_hull_meV_per_atom": 114, "magnetic_order": "antiferromagnetic", "kind_of_order_is_decided_in_this_method": false}, "notes_on_the_results": {"notes": ["The calculation in r²SCAN gave no ordering temperature. The response couldn't be completed, as happens where a moment dies on the finer mesh or the state is unstable, so there are no values.", "The remaining notes are on the crystal's structure and ground state.", "The magnetic order is undecided, since the lowest states are too close to rank with confidence."]}, "run_times": {"this_calculation": ["r²SCAN single point (20 atoms, 40 k-points, spin-polarised, light settings): 34 s on 4 vCPUs (Intel Xeon).", "r²SCAN single point with exchange couplings, stopped by an error (20 atoms, 256 k-points, spin-polarised): 6.0 min on 16 vCPUs (Intel Xeon).", "Together these used 98 vCPU-minutes."]}}